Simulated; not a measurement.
{"formula": "Ba5RhP", "space_group": "P2_1/m", "property": "electric field gradients and quadrupole couplings", "method": {"name": "r²SCAN+rVV10", "program": "dft", "known_error": "These runs use the DFT code's usual PAW data, as the ground state did."}, "notes": ["The gradients are for atoms at rest. Vzz is the tensor's principal value of largest size. A coupling is the size of eQVzz/h, for the isotope's tabulated quadrupole moment Q (Stone, IAEA, INDC(NDS)-0833, 2021). A site's number counts its element's sites in the structure's order.", "The gradients are those of the magnetic state, whose order, uneven filling of the orbitals or slight distortion can give a site a gradient or an asymmetry that the structure's symmetry forbids. Where it makes a site's atoms differ, the largest is given. An NQR line leaves out the hyperfine field of that order, which would split it.", "The remaining notes are on the crystal's structure and ground state.", "r²SCAN+rVV10 can give a metal moments that are too large, or that the real one lacks, and can choose the wrong order."], "caution": "Some of these results are doubtful; see the notes after them.", "values": {"sites": {"Ba1": {"Vzz_1e21_V_per_m2": 13.5, "asymmetry": 0.06, "Vzz_axis": "at 83° to its shortest bond (to P)", "isotope": "137Ba", "quadrupole_coupling_size_MHz": 76.9, "highest_NQR_line_MHz": 38.5}, "Ba2": {"Vzz_1e21_V_per_m2": -6.16, "asymmetry": 0.72, "Vzz_axis": "along b", "isotope": "137Ba", "quadrupole_coupling_size_MHz": 35.2, "highest_NQR_line_MHz": 19.1}, "Ba3": {"Vzz_1e21_V_per_m2": -8.43, "asymmetry": 0.32, "Vzz_axis": "towards a neighbouring P", "isotope": "137Ba", "quadrupole_coupling_size_MHz": 48.1, "highest_NQR_line_MHz": 24.5}, "Ba4": {"Vzz_1e21_V_per_m2": -2.94, "asymmetry": 0.29, "Vzz_axis": "along b", "isotope": "137Ba", "quadrupole_coupling_size_MHz": 16.8, "highest_NQR_line_MHz": 8.51}, "Ba5": {"Vzz_1e21_V_per_m2": -1.74, "asymmetry": 0.6, "Vzz_axis": "at 45° to its shortest bond (to P)", "isotope": "137Ba", "quadrupole_coupling_size_MHz": 9.91, "highest_NQR_line_MHz": 5.24}, "Rh": {"Vzz_1e21_V_per_m2": 4.55, "asymmetry": 0.81}, "P": {"Vzz_1e21_V_per_m2": -1.25, "asymmetry": 0.45}}}, "structure": {"cell": {"a": 8.466, "b": 4.448, "c": 16.61, "beta": 90.15}, "sites": [["Ba", "2e", 0.0679, 0.25, 0.2786], ["Ba", "2e", 0.14, 0.25, 0.9115], ["Ba", "2e", 0.3987, 0.25, 0.7182], ["Ba", "2e", 0.6144, 0.25, 0.9172], ["Ba", "2e", 0.7793, 0.25, 0.5005], ["Rh", "2e", 0.6452, 0.25, 0.1272], ["P", "2e", 0.0861, 0.25, 0.6157]], "relaxed_in": "r²SCAN+rVV10", "starting_structure": "a calculated one from the Alexandria database"}, "ground_state": {"method": "r²SCAN+rVV10", "program": "dft", "energy_above_hull_meV_per_atom": 64, "magnetic_order": "antiferromagnetic"}, "notes_on_the_results": {"notes": ["At Rh and P, a coarser mesh of k-points may change the gradient by up to a quarter, or by 0.04 × 10²¹ V/m² where it is small.", "Where the asymmetry is near 1, Vzz's sign and axis say little."]}, "run_times": {"this_property": ["r²SCAN+rVV10 single point with electric field gradients (14 atoms, 280 k-points, spin-polarised): 4.1 min on 16 vCPUs (Intel Xeon).", "r²SCAN+rVV10 single point with electric field gradients on a coarser k-mesh as a check (14 atoms, 144 k-points, spin-polarised): 7.4 min on 16 vCPUs (Intel Xeon).", "Together these used 3.1 vCPU-hours."]}}